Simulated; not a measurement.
{"material": "I4/m Hf₅Te₄(110) on P6₃/mmc Ti₂AlN(0001)", "family": "joints between two conductors", "design": {"substrate": "Ti2AlN", "film": "Hf5Te4", "fit": 1}, "method": "One abrupt interface between two stoichiometric slabs in vacuum, at 0 K, with the film strained to the substrate. Indices are on the axes of each space group's standard setting. Each crystal was relaxed beforehand in r²SCAN+rVV10 in VASP. The learned potential PET-MAD ranked its faces and endings, and with D3 chose the arrangement, and but for magnetic metals and some other magnets set the film's thinning and inner displacements and each slab's far face, which DFT holds as they are. r²SCAN+rVV10 in our DFT code (PAW, 480 eV, dipole correction) relaxed up to 6 Å on each side of the interface, and the same atoms of each slab alone, for up to three pairs of endings. The values are those of the pair with the highest work of separation less the cost of its two cuts, which is the potential's less what the bare slabs gain in DFT.", "check_against_measurements": {"summary": "The works were compared with published values for 30 pairs. The 6 pairs of solid elements, whose values rest on estimated surface energies, were 0.27 J/m² off (root mean square), but the 24 of a metal on a carbide, nitride or boride, mostly measured as liquid drops and then raised by 28% (the median by which the solid metals' calculated surface energies exceed their liquids' measured surface tensions), were 1.3 J/m² too high on average, and their differences hardly beat predicting none (1.15 against 1.26 J/m²). The work functions of 41 faces, nearly all of elements, were 0.31 eV off, and 0.11 eV too low on average. Works between other compounds, and the distance, are unchecked. About a fifth of the library was added after this comparison: most of its magnets, ordered alloys and semimetals, every crystal of over 24 atoms, and those with Pr, Nd or a noble gas.", "properties": {"work of separation": {"bar": "missed, with an error in a change of 1.18 J/m², against a bar of 0.45 and 1.44 for predicting no change", "least_change_taken_as_resolved": "1.45 J/m²"}, "contact potential": {"bar": "missed, with an error in a change of 0.41 eV, against a bar of 0.30 and 0.82 for predicting no change", "least_change_taken_as_resolved": "0.45 eV"}}}, "warnings": ["Nothing tests how far the two crystals would react in time, or whether this interface could be grown. Other faces, endings or oxygen contents can give very different values."], "substrate": {"formula": "Ti2AlN", "space_group": "P6_3/mmc", "lattice_lengths_A": [2.975, 2.975, 13.605], "face": "(0001)", "cells_in_the_ending": 1, "outer_planes_before_relaxing": "Ti, N at 1.2 Å, Ti at 2.3 Å", "on_the_relaxed_bare_face": "each element's outermost atom lies at a depth of 0.0 Å for Ti, 1.1 Å for N and 4.5 Å for Al", "bare_work_function_eV": 4.87}, "film": {"formula": "Hf5Te4", "space_group": "I4/m", "lattice_lengths_A": [10.664, 10.664, 3.773], "face": "(110)", "cells_in_the_ending": 1, "outer_planes_before_relaxing": "HfTe, Te at 0.8 Å, Hf at 2.1 Å, Hf at 2.5 Å", "on_the_relaxed_bare_face": "each element's outermost atom lies at a depth of 0.0 Å for Te and 0.4 Å for Hf", "note": "The lattice lengths are the unstrained crystal's, and the bare levels the strained film's.", "bare_work_function_eV": 3.52}, "fit": "4 cells of Hf₅Te₄(110) on 15 of Ti₂AlN(0001), with [1-11] along [5-4-10], in 115.0 Å² and 192 atoms; the film is strained by +3.7% and −2.6% in the plane and −0.1% along its normal", "values": {"work_of_separation_J_per_m2": 2.53, "shortest_distance_across_A": 2.74, "contact_potential_eV": -1.35}, "standard_errors": {}, "definitions": {"work_of_separation_J_per_m2": "The energy to part the interface into two relaxed slabs, with the film still strained.", "shortest_distance_across_A": "The shortest distance between an atom of the substrate and one of the film.", "contact_potential_eV": "The film's work function less the substrate's, on the bare faces that join."}, "search": ["the learned potential PET-MAD, with D3's dispersion, relaxed 32 placings of 2 pairs of endings, and has a work of separation of 3.05 J/m² for this one", "Ti₂AlN ends, before relaxing and in one cell of its face, in Ti, N at 1.2 Å, Ti at 2.3 Å", "Hf₅Te₄ ends, before relaxing and in one cell of its face, in HfTe, Te at 0.8 Å, Hf at 2.1 Å, Hf at 2.5 Å"], "other_endings": [], "bonding": "shortest distance across 2.74 Å (Te–Ti, the film's atom first); contacts within 1.17 times their covalent radii and 0.7 Å of both atoms' shortest: Te–Ti 19.1 per nm² at 2.74–3.48 Å, Hf–Ti 10.4 per nm² at 2.84–3.42 Å", "structure": {"cell_A": [[-1.488, 7.73, 0.0], [-14.876, 0.0, 0.0], [0.0, 0.0, 40.32]], "symbols": "Al Ti N Ti Al Ti N Ti Al Ti N Ti Al Ti N Ti Al Ti N Ti Al Ti N Ti Al Ti N Ti Al Ti N Ti Al Ti N Ti Al Ti N Ti Al Ti N Ti Al Ti N Ti Al Ti N Ti Al Ti N Ti Al Ti N Ti Al Ti N Ti Al Ti N Ti Al Ti N Ti Al Ti N Ti Al Ti N Ti Al Ti N Ti Al Ti N Ti Al Ti N Ti Al Ti N Ti Al Ti N Ti Al Ti N Ti Al Ti N Ti Al Ti N Ti Al Ti N Ti Al Ti N Ti Te Hf Te Hf Hf Hf Te Hf Te Te Hf Te Hf Hf Hf Te Hf Te Te Hf Te Hf Hf Hf Te Hf Te Te Hf Te Hf Hf Hf Te Hf Te Te Hf Te Hf Hf Hf Te Hf Te Te Hf Te Hf Hf Hf Te Hf Te Te Hf Te Hf Hf Hf Te Hf Te Te Hf Te Hf Hf Hf Te Hf Te", "substrate_atoms": 120, "positions_from_the_learned_potential_A": [[-11.9, 1.71, 7.12], [-10.41, 0.86, 9.35], [-11.9, 0.0, 10.52], [-11.9, 1.72, 11.68], [-10.41, 0.86, 13.88], [-11.89, 1.71, 16.12], [-11.9, 0.01, 17.27], [-10.41, 0.84, 18.51], [-13.39, 4.29, 7.12], [-11.9, 3.43, 9.35], [-13.39, 2.58, 10.52], [-13.39, 4.29, 11.68], [-11.9, 3.44, 13.88], [-13.39, 4.28, 16.08], [-13.38, 2.59, 17.26], [-11.89, 3.43, 18.39], [-14.87, 6.87, 7.12], [-13.39, 6.01, 9.35], [-14.88, 5.15, 10.52], [-14.88, 6.87, 11.68], [-13.39, 6.01, 13.88], [-14.87, 6.89, 16.09], [-14.89, 5.15, 17.2], [-13.4, 5.96, 18.33], [-8.92, 1.71, 7.12], [-7.44, 0.86, 9.35], [-8.93, 0.0, 10.52], [-8.93, 1.72, 11.68], [-7.44, 0.86, 13.88], [-8.92, 1.69, 16.14], [-10.41, 7.72, 17.3], [-7.42, 0.83, 18.51], [-10.41, 4.29, 7.12], [-8.93, 3.43, 9.35], [-10.41, 2.58, 10.52], [-10.41, 4.29, 11.68], [-8.93, 3.44, 13.88], [-10.41, 4.26, 16.07], [-10.41, 2.54, 17.27], [-8.93, 3.41, 18.42], [-11.9, 6.87, 7.12], [-10.41, 6.01, 9.35], [-11.9, 5.15, 10.52], [-11.9, 6.87, 11.68], [-10.41, 6.01, 13.88], [-11.89, 6.88, 16.11], [-11.9, 5.13, 17.19], [-10.41, 5.94, 18.36], [-5.95, 1.71, 7.12], [-4.46, 0.86, 9.35], [-5.95, 0.0, 10.52], [-5.95, 1.72, 11.68], [-4.46, 0.86, 13.88], [-5.96, 1.71, 16.13], [-5.96, 0.0, 17.28], [-4.46, 0.89, 18.4], [-7.44, 4.29, 7.12], [-5.95, 3.43, 9.35], [-7.44, 2.58, 10.52], [-7.44, 4.29, 11.68], [-5.95, 3.44, 13.88], [-7.43, 4.26, 16.09], [-7.44, 2.54, 17.3], [-5.98, 3.45, 18.44], [-8.92, 6.87, 7.12], [-7.44, 6.01, 9.35], [-8.93, 5.15, 10.52], [-8.93, 6.87, 11.68], [-7.44, 6.01, 13.88], [-8.93, 6.87, 16.11], [-8.92, 5.11, 17.2], [-7.42, 5.95, 18.35], [-2.97, 1.71, 7.12], [-1.49, 0.86, 9.35], [-2.98, 0.0, 10.52], [-2.98, 1.72, 11.68], [-1.49, 0.86, 13.88], [-2.98, 1.74, 16.11], [-2.98, 0.03, 17.25], [-1.5, 0.91, 18.37], [-4.46, 4.29, 7.12], [-2.98, 3.43, 9.35], [-4.46, 2.58, 10.52], [-4.46, 4.29, 11.68], [-2.98, 3.44, 13.88], [-4.46, 4.27, 16.1], [-4.47, 2.6, 17.28], [-2.98, 3.47, 18.51], [-5.95, 6.87, 7.12], [-4.46, 6.01, 9.35], [-5.95, 5.15, 10.52], [-5.95, 6.87, 11.68], [-4.46, 6.01, 13.88], [-5.96, 6.88, 16.09], [-5.94, 5.13, 17.2], [-4.46, 6.0, 18.32], [-14.87, 1.71, 7.12], [-13.39, 0.86, 9.35], [-0.0, 0.0, 10.52], [-14.88, 1.72, 11.68], [-13.39, 0.86, 13.88], [-14.88, 1.74, 16.11], [-14.87, 0.04, 17.25], [-13.4, 0.89, 18.41], [-1.49, 4.29, 7.12], [-14.88, 3.43, 9.35], [-1.49, 2.58, 10.52], [-1.49, 4.29, 11.68], [-14.88, 3.44, 13.88], [-1.5, 4.29, 16.1], [-1.49, 2.62, 17.27], [-14.86, 3.47, 18.45], [-2.97, 6.87, 7.12], [-1.49, 6.01, 9.35], [-2.98, 5.15, 10.52], [-2.98, 6.87, 11.68], [-1.49, 6.01, 13.88], [-2.98, 6.9, 16.09], [-2.98, 5.15, 17.24], [-1.5, 6.01, 18.32], [-4.95, 3.8, 33.2], [-6.78, 5.96, 32.77], [-7.1, 0.41, 32.48], [-6.84, 2.97, 31.12], [-4.92, 5.49, 30.58], [-5.23, 0.28, 30.22], [-4.98, 2.9, 28.9], [-6.78, 5.05, 28.22], [-8.6, 7.28, 28.11], [-6.82, 3.71, 25.65], [-8.64, 5.94, 25.54], [-5.23, 0.39, 24.93], [-5.04, 2.96, 23.46], [-6.79, 5.53, 23.2], [-7.09, 0.35, 22.75], [-6.9, 2.65, 20.98], [-5.0, 4.86, 20.89], [-6.73, 7.24, 20.69], [-8.67, 3.8, 33.2], [-10.5, 5.96, 32.77], [-10.82, 0.41, 32.48], [-10.56, 2.97, 31.12], [-8.64, 5.49, 30.58], [-8.95, 0.28, 30.22], [-8.7, 2.9, 28.9], [-10.5, 5.05, 28.22], [-12.31, 7.28, 28.11], [-10.54, 3.71, 25.65], [-12.35, 5.94, 25.54], [-8.96, 0.41, 24.94], [-8.75, 3.02, 23.39], [-10.51, 5.56, 23.21], [-10.79, 0.38, 22.73], [-10.56, 2.69, 20.85], [-8.64, 5.01, 20.89], [-10.44, 7.29, 20.72], [-12.39, 3.8, 33.2], [-14.21, 5.96, 32.77], [-14.54, 0.41, 32.48], [-14.28, 2.97, 31.12], [-12.36, 5.49, 30.58], [-12.67, 0.28, 30.22], [-12.42, 2.9, 28.9], [-14.22, 5.05, 28.22], [-16.03, 7.28, 28.11], [-14.26, 3.71, 25.65], [-1.2, 5.94, 25.54], [-12.67, 0.4, 24.91], [-12.41, 3.0, 23.41], [-14.21, 5.52, 23.2], [-14.54, 0.25, 22.72], [-14.25, 2.61, 21.05], [-12.37, 4.95, 20.88], [-14.14, 7.21, 20.69], [-1.24, 3.8, 33.2], [-3.06, 5.96, 32.77], [-3.38, 0.41, 32.48], [-3.13, 2.97, 31.12], [-1.2, 5.49, 30.58], [-1.51, 0.28, 30.22], [-1.26, 2.9, 28.9], [-3.06, 5.05, 28.22], [-4.88, 7.28, 28.11], [-3.1, 3.71, 25.65], [-4.92, 5.94, 25.54], [-1.51, 0.37, 24.93], [-1.24, 2.94, 23.47], [-3.06, 5.47, 23.18], [-3.35, 0.25, 22.74], [-3.12, 2.7, 21.2], [-1.15, 4.84, 20.9], [-3.02, 7.03, 20.59]], "relaxed_positions_A": [[-11.9, 1.71, 7.12], [-10.41, 0.86, 9.35], [-11.9, 0.0, 10.52], [-11.9, 1.72, 11.68], [-10.41, 0.86, 13.88], [-11.89, 1.71, 16.13], [-11.9, 0.02, 17.3], [-10.42, 0.86, 18.55], [-13.39, 4.29, 7.12], [-11.9, 3.43, 9.35], [-13.39, 2.58, 10.52], [-13.39, 4.29, 11.68], [-11.9, 3.44, 13.88], [-13.39, 4.29, 16.1], [-13.38, 2.59, 17.29], [-11.88, 3.43, 18.43], [-14.87, 6.87, 7.12], [-13.39, 6.01, 9.35], [-14.88, 5.15, 10.52], [-14.88, 6.87, 11.68], [-13.39, 6.01, 13.88], [-14.88, 6.89, 16.11], [-14.89, 5.15, 17.25], [-13.42, 5.97, 18.38], [-8.92, 1.71, 7.12], [-7.44, 0.86, 9.35], [-8.93, 0.0, 10.52], [-8.93, 1.72, 11.68], [-7.44, 0.86, 13.88], [-8.92, 1.7, 16.16], [-10.41, 7.72, 17.32], [-7.44, 0.84, 18.55], [-10.41, 4.29, 7.12], [-8.93, 3.43, 9.35], [-10.41, 2.58, 10.52], [-10.41, 4.29, 11.68], [-8.93, 3.44, 13.88], [-10.41, 4.27, 16.1], [-10.41, 2.55, 17.29], [-8.94, 3.39, 18.46], [-11.9, 6.87, 7.12], [-10.41, 6.01, 9.35], [-11.9, 5.15, 10.52], [-11.9, 6.87, 11.68], [-10.41, 6.01, 13.88], [-11.9, 6.89, 16.13], [-11.91, 5.14, 17.23], [-10.42, 5.94, 18.38], [-5.95, 1.71, 7.12], [-4.46, 0.86, 9.35], [-5.95, 0.0, 10.52], [-5.95, 1.72, 11.68], [-4.46, 0.86, 13.88], [-5.95, 1.72, 16.15], [-5.95, 0.01, 17.3], [-4.46, 0.89, 18.42], [-7.44, 4.29, 7.12], [-5.95, 3.43, 9.35], [-7.44, 2.58, 10.52], [-7.44, 4.29, 11.68], [-5.95, 3.44, 13.88], [-7.43, 4.27, 16.11], [-7.45, 2.54, 17.32], [-6.0, 3.46, 18.5], [-8.92, 6.87, 7.12], [-7.44, 6.01, 9.35], [-8.93, 5.15, 10.52], [-8.93, 6.87, 11.68], [-7.44, 6.01, 13.88], [-8.91, 6.88, 16.13], [-8.92, 5.12, 17.24], [-7.42, 5.95, 18.39], [-2.97, 1.71, 7.12], [-1.49, 0.86, 9.35], [-2.98, 0.0, 10.52], [-2.98, 1.72, 11.68], [-1.49, 0.86, 13.88], [-2.98, 1.75, 16.12], [-2.98, 0.04, 17.27], [-1.5, 0.91, 18.37], [-4.46, 4.29, 7.12], [-2.98, 3.43, 9.35], [-4.46, 2.58, 10.52], [-4.46, 4.29, 11.68], [-2.98, 3.44, 13.88], [-4.46, 4.28, 16.13], [-4.48, 2.6, 17.33], [-3.0, 3.48, 18.53], [-5.95, 6.87, 7.12], [-4.46, 6.01, 9.35], [-5.95, 5.15, 10.52], [-5.95, 6.87, 11.68], [-4.46, 6.01, 13.88], [-5.95, 6.89, 16.11], [-5.94, 5.13, 17.24], [-4.47, 6.01, 18.38], [-14.87, 1.71, 7.12], [-13.39, 0.86, 9.35], [-0.0, 0.0, 10.52], [-14.88, 1.72, 11.68], [-13.39, 0.86, 13.88], [-14.88, 1.75, 16.12], [-14.88, 0.04, 17.27], [-13.4, 0.9, 18.42], [-1.49, 4.29, 7.12], [-14.88, 3.43, 9.35], [-1.49, 2.58, 10.52], [-1.49, 4.29, 11.68], [-14.88, 3.44, 13.88], [-1.5, 4.3, 16.13], [-1.49, 2.62, 17.31], [-14.86, 3.48, 18.5], [-2.97, 6.87, 7.12], [-1.49, 6.01, 9.35], [-2.98, 5.15, 10.52], [-2.98, 6.87, 11.68], [-1.49, 6.01, 13.88], [-2.98, 6.89, 16.11], [-2.98, 5.15, 17.28], [-1.49, 6.03, 18.39], [-4.95, 3.75, 33.27], [-6.78, 5.91, 32.84], [-7.1, 0.35, 32.55], [-6.84, 2.91, 31.19], [-4.92, 5.44, 30.66], [-5.23, 0.23, 30.29], [-4.98, 2.85, 28.97], [-6.78, 4.99, 28.29], [-8.59, 7.23, 28.18], [-6.82, 3.65, 25.72], [-8.63, 5.89, 25.61], [-5.23, 0.32, 24.97], [-5.03, 2.92, 23.55], [-6.81, 5.46, 23.24], [-7.11, 0.34, 22.8], [-6.88, 2.74, 21.18], [-4.97, 4.88, 20.95], [-6.73, 7.24, 20.75], [-8.67, 3.75, 33.27], [-10.49, 5.91, 32.84], [-10.82, 0.35, 32.55], [-10.56, 2.91, 31.19], [-8.64, 5.44, 30.66], [-8.95, 0.23, 30.29], [-8.7, 2.85, 28.97], [-10.5, 4.99, 28.29], [-12.31, 7.23, 28.18], [-10.54, 3.65, 25.72], [-12.35, 5.89, 25.61], [-8.96, 0.34, 25.0], [-8.78, 2.96, 23.51], [-10.51, 5.48, 23.25], [-10.77, 0.37, 22.78], [-10.58, 2.73, 20.97], [-8.64, 5.05, 20.89], [-10.45, 7.29, 20.76], [-12.39, 3.75, 33.27], [-14.21, 5.91, 32.84], [-14.54, 0.35, 32.55], [-14.28, 2.91, 31.19], [-12.36, 5.44, 30.66], [-12.67, 0.23, 30.29], [-12.42, 2.85, 28.97], [-14.22, 4.99, 28.29], [-16.03, 7.23, 28.18], [-14.26, 3.65, 25.72], [-1.2, 5.89, 25.61], [-12.67, 0.33, 24.97], [-12.4, 2.96, 23.52], [-14.2, 5.46, 23.25], [-14.51, 0.26, 22.79], [-14.26, 2.69, 21.19], [-12.37, 4.99, 20.9], [-14.17, 7.19, 20.73], [-1.23, 3.75, 33.27], [-3.06, 5.91, 32.84], [-3.38, 0.35, 32.55], [-3.12, 2.91, 31.19], [-1.2, 5.44, 30.66], [-1.51, 0.23, 30.29], [-1.26, 2.85, 28.97], [-3.06, 4.99, 28.29], [-4.88, 7.23, 28.18], [-3.1, 3.65, 25.72], [-4.92, 5.89, 25.61], [-1.51, 0.31, 24.98], [-1.25, 2.91, 23.56], [-3.06, 5.44, 23.24], [-3.34, 0.26, 22.8], [-3.12, 2.73, 21.3], [-1.18, 4.85, 20.96], [-3.01, 7.05, 20.64]], "largest_force_eV_per_A": 0.051}, "run_times": ["structure search with the learned potential PET-MAD and D3 (192 atoms): 217 s on 16 vCPUs (AMD EPYC).", "r²SCAN+rVV10 relaxation of a slab in our DFT code, 3 runs (72 to 192 atoms): 156 to 737 s each on 16 vCPUs (Intel Xeon).", "r²SCAN+rVV10 single point of a slab in our DFT code, 3 runs (72 to 192 atoms): 111 to 540 s each on 16 vCPUs (Intel Xeon)."]}